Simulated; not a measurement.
{"series": "The residual resistivity of silicides with In on sites of Si, about 3 for each 100 of all the crystal's sites", "what_changes": "the host", "about": "These values are gathered from the members' own records, and the series may have further members that aren't given here. A pair of members is compared in the methods that have both. The methods disagree on it if two put it in opposite orders, each by more than any stated margin, and it's otherwise too close to tell if one is within that margin. Signs are counted likewise. A percentage is null where the mean size is within the margin. Agreement between methods doesn't show that they're right.", "quantities": [{"quantity": "the residual resistivity, in µΩ·cm", "methods_and_checks": ["The Kubo–Greenwood formula on plane-wave DFT in VASP, with our own extrapolation from an added scattering rate η to none, in three random supercells of about 200 sites, with their atoms at rest after relaxations by a learned potential and then PBEsol. The cells' scatter leaves a value unsure by several per cent or more, in all the methods alike, so close members' order is unsure. We didn't calculate whether a crystal would hold so much disorder. We compared about 680 of our results with about 3 defects for each 100 sites, in PBEsol, with the dilute limit by another method and program, which they needn't match exactly. In hosts with ample carriers, about 530 defects with no spin gave a median of 0.99 times that limit, with four fifths between 0.78 and 1.22 times, and all between 0.3 and 2.5. Another 70 weak scatterers, whose limit is under 5 µΩ·cm, gave 0.8 to 2.3 times, and 34 that were run with spin 0.2 to 1.9. In semimetals and other hosts with few carriers, 46 gave 0.1 to 3.3 times. That leaves out the cases that we call unresolved and ten whose guests lay in another place, and no larger amount was compared. The functionals share these errors, so their spread is no bound on them. This method narrowly passed its lab check on crystals. r²SCAN (or PBEsol, for three with moments) was off by a factor of 1.32 on average, where our limit for passing is 1.35, against the measured residual resistivities of 21 crystals with 2 to 26% of vacancies or solutes. It gave 0.6 to 1.3 times the measured value, but 3.5 times for one nitride whose perfect crystal is unstable. It put in the right order all ten pairs that differ only in amount, and whose measured values differ by over 20%. None had interstitials or exchanged atoms, and none was of NiAl, TiN, Ru, Mo, Rh or Ir."], "members": [{"member": "CoSi2 (fluorite), with 2.9 for each 100 of all its sites, which is 4% of its Si sites", "r²SCAN": 10.6, "PBEsol": 10.5, "LDA": 10.4}, {"member": "NiSi (MnP type), with 3.1 for each 100 of all its sites, which is 6% of its Si sites", "note": "In r²SCAN, PBEsol and LDA a higher range of η moves the value by over 20%.", "r²SCAN": 11.7, "PBEsol": 11.5, "LDA": 11.3}, {"member": "TiSi2 (C54), with 2.9 for each 100 of all its sites, which is 4% of its Si sites", "r²SCAN": 18.3, "PBEsol": 18.0, "LDA": 18.0}], "agreement": {"margin": 2.0, "all methods": {"on_each_member's_sign": {"agree": 3, "disagree": 0}, "on_each_pair's_order": {"agree": 2, "disagree": 0, "too_close_to_tell": 1}}, "PBEsol against r²SCAN": {"on_each_member's_sign": {"agree": 3, "disagree": 0}, "on_each_pair's_order": {"agree": 2, "disagree": 0, "too_close_to_tell": 1}, "mean_difference": -0.2, "mean_absolute_difference_as_percent_of_the_mean_size": 1.5, "mean_absolute_difference_in_changes_between_members_as_percent_of_their_mean_size": 2.6}, "LDA against r²SCAN": {"on_each_member's_sign": {"agree": 3, "disagree": 0}, "on_each_pair's_order": {"agree": 2, "disagree": 0, "too_close_to_tell": 1}, "mean_difference": -0.3, "mean_absolute_difference_as_percent_of_the_mean_size": 2.2, "mean_absolute_difference_in_changes_between_members_as_percent_of_their_mean_size": 2.6}}}]}